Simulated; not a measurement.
{"material": "amorphous Ti₅₈Ca₂₄Si₁₂W₆", "nominal_atomic_percent": {"Ca": 24.0, "Si": 12.0, "Ti": 58.0, "W": 6.0}, "how_its_cells_were_made": "The learned potential PET-MAD-S 1.6 cooled 6 melts of about 100 atoms (starting temperature 1800 to 2100 K) at 20 to 24 K/ps, with its pressure corrected to DFT's, to 45% of their starting temperature, and then to 300 K in a few ps. VASP, in r²SCAN at one k-point, without spin, then relaxed each glass's atoms and volume at 0 K. So fast a quench leaves more disorder than a real glass has, and the composition may really crystallise or unmix.", "caution": "Some of these results are doubtful; see the notes after them.", "cell": "Number 1 of 6. One cell's values scatter about the glass's.", "atoms_in_the_cell": {"Ca": 24, "Si": 12, "Ti": 58, "W": 6}, "structure": {"method": "A learned potential's quench, relaxed in r²SCAN by VASP.", "cubic_cell_side_angstrom": 12.981, "positions_angstrom": {"Ca": [[10.7, 10.91, 3.85], [8.08, 10.46, 9.0], [0.55, 0.03, 12.87], [3.23, 1.99, 3.16], [1.28, 11.81, 2.78], [5.47, 4.29, 4.6], [3.86, 10.9, 5.91], [4.0, 7.24, 5.39], [0.48, 9.37, 4.99], [0.41, 1.41, 5.3], [2.19, 9.97, 11.34], [1.04, 12.38, 8.4], [11.35, 10.78, 10.41], [11.1, 1.39, 2.35], [5.06, 8.41, 8.77], [1.2, 8.59, 8.4], [4.62, 12.25, 9.5], [7.34, 0.69, 6.8], [7.27, 10.81, 4.42], [7.38, 7.76, 6.1], [10.5, 8.67, 6.9], [7.79, 1.83, 3.46], [3.97, 1.53, 6.79], [10.67, 12.41, 6.98]], "Si": [[2.91, 9.33, 3.43], [2.19, 1.18, 10.69], [6.28, 12.43, 12.08], [12.21, 6.42, 7.89], [8.13, 3.57, 6.03], [10.08, 0.58, 9.67], [8.33, 7.14, 8.68], [7.4, 4.65, 2.27], [0.36, 6.97, 3.27], [5.38, 0.26, 4.34], [9.59, 7.88, 3.91], [11.85, 3.72, 4.1]], "Ti": [[7.23, 3.29, 11.06], [11.5, 6.26, 4.91], [5.71, 2.99, 9.09], [3.92, 12.17, 0.13], [7.14, 7.07, 3.29], [2.29, 3.98, 6.43], [12.6, 8.32, 12.45], [4.24, 5.22, 8.13], [8.78, 2.92, 8.62], [9.37, 3.79, 0.77], [5.24, 6.05, 1.6], [7.85, 1.3, 0.05], [11.48, 2.26, 8.02], [11.04, 10.63, 0.71], [6.29, 5.82, 10.01], [7.61, 0.76, 10.32], [5.04, 7.19, 12.11], [9.93, 8.46, 12.53], [7.04, 5.0, 7.7], [1.31, 4.67, 3.82], [2.98, 6.25, 10.42], [2.79, 6.95, 2.5], [9.91, 5.21, 7.44], [9.06, 5.26, 10.31], [11.46, 5.19, 2.03], [6.31, 10.97, 1.18], [9.88, 2.73, 11.18], [8.41, 10.87, 12.33], [2.34, 7.17, 12.76], [10.89, 5.84, 12.31], [0.96, 2.57, 8.42], [1.54, 5.32, 8.59], [10.41, 2.67, 5.86], [3.85, 9.38, 0.94], [0.59, 3.17, 1.81], [7.81, 7.9, 11.13], [1.07, 6.36, 5.88], [12.05, 3.45, 12.61], [0.55, 5.84, 0.9], [4.63, 4.34, 11.64], [4.37, 11.39, 2.88], [12.41, 1.58, 10.51], [7.32, 5.51, 12.69], [10.22, 0.33, 12.36], [10.7, 7.32, 9.83], [8.87, 12.17, 1.57], [11.74, 4.37, 9.71], [4.96, 1.57, 11.52], [9.27, 5.03, 4.09], [5.77, 3.19, 0.84], [9.06, 6.55, 1.58], [5.7, 9.9, 11.71], [5.45, 0.67, 1.39], [1.45, 4.03, 11.31], [2.92, 4.63, 0.9], [3.04, 2.26, 0.05], [11.46, 8.12, 2.01], [0.24, 6.47, 10.72]], "W": [[12.6, 4.28, 6.56], [5.37, 8.73, 2.8], [1.12, 8.84, 1.52], [8.9, 9.43, 1.84], [3.2, 3.22, 9.56], [6.86, 8.37, 0.62]]}}, "density": {"method": "The volume that VASP's r²SCAN gave after the learned potential's quench.", "known_error": "Against 31 measured amorphous metals it was 3% high on average, and its root-mean-square error in a change was 9%.", "g_per_cm3": 3.93}, "resistivity": {"method": "Calculated by the Kubo–Greenwood formula, in r²SCAN without spin, by our plane-wave PAW DFT code, at 500 eV on a shifted 3×3×3 mesh. The formula's delta function is broadened to a half-width of 0.1 eV at 1/e of its height. The conductivity is averaged over the axes. The structure is VASP's relaxed one, with no thermal motion, so the temperature enters only by the Fermi function. Spin–orbit coupling, localisation beyond the cell, and a real sample's impurities, voids and surfaces are left out.", "known_error": "It narrowly missed our bar on 93 measured amorphous metals with under 40% of Mn, Fe and Co. It was about 10% low on average, and the root-mean-square error of the logarithm was 26% (32% among films), against 53% for one constant. By a split made afterwards, the 71 that are based on transition metals give 21% against 28%, with 83% of clearly different pairs in the right order, where our bar is 85%. All ten that measure over 300 µΩ cm came out at 0.4 to 0.7 of that. Only one of the 93 held nitrogen, and none was a boride or phosphide of an early transition metal.", "cautions": ["Some of these results are doubtful; see the notes after them."], "at_300_k_microohm_cm": 273.0, "at_other_broadenings_microohm_cm": {"0.05 eV": 300.0, "0.2 eV": 244.0, "0.4 eV": 218.0}, "notes_on_the_results": {"cautions": ["In this cell, the program found no broadening at which the conductivity is level at 300 K.", "The ten checked alloys that were calculated at over 200 µΩ cm came out at 0.5 to 1.4 of their measured values, and mostly too low."]}}, "density_of_states": {"method": "Our sums over the same levels, in r²SCAN without spin, by our plane-wave PAW DFT code, each broadened by exp(−x²/s²) with s = 0.15 eV, and counting both spins.", "known_error": "It wasn't checked against measurements. A measured Sommerfeld coefficient is larger than the bare one, by the electrons' coupling to vibrations and spins.", "at_the_fermi_level_per_ev_and_atom": 0.99}, "notes_on_the_results": {"caution": ["Some or all of this alloy's cells have partly unmixed, into domains about as wide as a cell. So the values can depend on the cell's size, and needn't be a uniform glass's."]}, "run_times": ["r²SCAN ground state and Kubo–Greenwood sums in our DFT code (100 atoms): 448 s on 16 vCPUs (AMD EPYC)."]}